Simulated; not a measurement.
{"formula": "Ag5Al6", "space_group": "Cm", "property": "relaxed structure and formation energy", "method": {"name": "r²SCAN", "program": "dft", "known_error": "On alloys and other crystals with few anions or none in our tests, it missed measured formation enthalpies by 0.05 eV per atom and volumes by 1.5% on average. Its competing phases and elements may have used any of our builds. Put on one zero, their energies agreed within 0.13 meV per atom in nine of ten, but about one magnetic run in fifty ended in another state."}, "notes": ["A learned potential took the relaxation's first steps, and DFT finished it. No distortion of lower symmetry was looked for, except any that an order of spins or orbitals brings, so the crystal may be unstable against one.", "The hull is built from a list of measured and predicted phases of these elements, in the same method. Most of those were relaxed by a learned potential and then loosely by DFT, which in a few left the potential's cell as it was.", "In our tests the cohesive energies of 22 transition metals missed by 0.4 eV per atom on average, and a compound carries its elements' errors in proportion.", "The states at the Fermi level are averaged over about 0.1 eV.", "A label such as Ag1 counts that element's sites, in the structure's order.", "The formation energy is relative to fcc Ag and fcc Al."], "values": {"formation_energy_eV_per_atom": 0.01, "energy_above_hull_meV_per_atom": 48, "cohesive_energy_eV_per_atom": 3.25, "band_gap_eV": 0.0, "states_at_fermi_level_per_eV_per_atom": 0.29, "unenhanced_sommerfeld_coefficient_mJ_per_K2_per_mol_of_atoms": 0.68, "density_g_per_cm3": 6.44, "volume_Å3_per_atom": 16.43, "magnetic_order": "none", "dimensions_of_bonding": 3, "is_polar": true, "nearest_neighbours_Å": {"Ag–Al": 2.73, "Al–Al": 2.74}, "neighbours": {"Ag1": "8 Al at 2.81 to 2.87 Å and 4 Ag (1 at 2.87, 1 at 2.88 and 2 at 2.91 Å) [cuboctahedron]", "Ag2": "6 Al (2 at 2.79, 2 at 2.82 and 2 at 2.83 Å) and 6 Ag at 2.88 to 2.99 Å [cuboctahedron]", "Ag3": "7 Al at 2.73 to 2.84 Å and 5 Ag (1 at 2.90, 2 at 2.91 and 2 at 3.01 Å) [cuboctahedron]", "Ag4": "6 Al (1 at 2.77, 4 at 2.78 and 1 at 2.79 Å) and 6 Ag (2 at 2.91, 2 at 2.99 and 2 at 3.01 Å) [cuboctahedron]", "Ag5": "9 Al at 2.79 to 2.90 Å and 3 Ag (1 at 2.87 and 2 at 2.91 Å) [cuboctahedron]", "Al1": "5 Ag (1 at 2.73, 2 at 2.78 and 2 at 2.83 Å) and 7 Al at 2.84 to 2.91 Å [cuboctahedron]", "Al2 and Al3": "6 Al at 2.74 to 2.91 Å and 6 Ag at 2.78 to 2.90 Å [cuboctahedron]", "Al4": "8 Ag at 2.79 to 2.88 Å and 4 Al (1 at 2.88, 1 at 2.89 and 2 at 2.91 Å) [cuboctahedron]", "Al5": "7 Ag at 2.79 to 2.84 Å and 5 Al (2 at 2.84, 1 at 2.89 and 2 at 2.91 Å) [cuboctahedron]", "Al6": "4 Ag (1 at 2.77, 1 at 2.79 and 2 at 2.82 Å) and 8 Al (2 at 2.84, 4 at 2.85 and 2 at 2.91 Å) [cuboctahedron]"}, "lowest_mixture_of_other_formulas": [{"formula": "AgAl", "space_group": "Pmmn", "share_of_atoms": 0.909, "formation_energy_eV_per_atom": -0.043, "structure_is_from": "Alexandria"}, {"formula": "Al", "share_of_atoms": 0.091}], "energy_above_that_mixture_meV_per_atom": 48}, "structure": {"cell": {"a": 18.5, "b": 2.915, "c": 6.925, "beta": 104.58}, "sites": [["Ag", "2a", 0, 0, 0], ["Ag", "2a", 0.0875, 0, 0.7106], ["Ag", "2a", 0.1807, 0, 0.4311], ["Ag", "2a", 0.7331, 0, 0.8225], ["Ag", "2a", 0.9069, 0, 0.2748], ["Al", "2a", 0.2715, 0, 0.1753], ["Al", "2a", 0.3654, 0, 0.9008], ["Al", "2a", 0.4523, 0, 0.6335], ["Al", "2a", 0.5456, 0, 0.3568], ["Al", "2a", 0.6353, 0, 0.0696], ["Al", "2a", 0.8155, 0, 0.5397]], "relaxed_in": "r²SCAN", "before_relaxation": {"source": "a calculated one from the Alexandria database", "space_group": "Cm", "cell": {"a": 18.526, "b": 3, "c": 6.944, "beta": 104.61}, "sites": [["Ag", "2a", 0, 0, 0], ["Ag", "2a", 0.0861, 0, 0.7069], ["Ag", "2a", 0.1801, 0, 0.4269], ["Ag", "2a", 0.7328, 0, 0.82], ["Ag", "2a", 0.9057, 0, 0.2751], ["Al", "2a", 0.2705, 0, 0.1704], ["Al", "2a", 0.3656, 0, 0.9021], ["Al", "2a", 0.452, 0, 0.6327], ["Al", "2a", 0.5452, 0, 0.3547], ["Al", "2a", 0.6346, 0, 0.0665], ["Al", "2a", 0.8143, 0, 0.5367]]}}, "notes_on_the_results": {"notes": ["Another structure of this formula, one from Alexandria in space group C2/m, lies 20 meV per atom below the crystal. That structure has a formation energy of −0.011 eV per atom and 16.4 Å³ per atom, and is listed with 11 atoms in its primitive cell. On its own mesh of k-points, that structure's gap is zero in r²SCAN.", "No lower state came from starting with parallel spins."]}, "run_times": {"relaxation_and_ground_state": ["The learned potential PET-MAD, first guess at the structure, which DFT may not use (11 atoms): 10 s on 4 vCPUs (AMD EPYC).", "r²SCAN single point, 2 runs (11 atoms): 17 s (192 k-points, light settings) and 24 s (60 k-points, spin-polarised) on 4 vCPUs (Intel Xeon).", "r²SCAN single point, 3 runs (11 atoms): from 11 s to 20 s (both of those: 192 k-points, spin-polarised, light settings) on 16 vCPUs (Intel Xeon), summing to 49 s.", "r²SCAN relaxation, 2 runs (11 atoms, 7 steps): 21 s (225 k-points) and 35 s (560 k-points) on 16 vCPUs.", "r²SCAN single point with band energies (11 atoms, 320 k-points, bands at 333 k-points): 28 s on 16 vCPUs (Intel Xeon).", "Together these used 39 vCPU-minutes."]}}